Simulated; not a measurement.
{"formula": "MgIn5Ga2", "space_group": "I4/mmm", "property": "orbital make-up of the electronic states", "method": {"name": "r²SCAN, with Löwdin's projections of the states", "program": "our DFT code", "known_error": "In our tests on 61 crystals, our DFT code and VASP agreed within 0.05 eV on a centre and 1 point on a share nine times in ten, but another choice of orbitals often changes a share by 10 to 60% of itself, and typically moves a centre by 0.1 eV, or by 0.3 for an early metal's d and 0.7 for a metal's p."}, "notes": ["Our DFT code projects the states on free atoms' orbitals, made orthogonal by Löwdin's method, and our own script averages over energy, so counts and shares are approximate.", "A shell's centre is the mean energy of the middle 80% of its filled states, over all its element's atoms, and its marks are the means around their 10% and 90% points. Its count includes its share of the bonds, so a formally empty shell has one too.", "Energies are from the Fermi level, and states are counted down to −17 eV. A shell may have gaps between its marks, so its centre is a mean and needn't be a level. Weight in a distant band can pull a mark far out, and the centre too.", "Densities of states are of both spins, and are converged to about 5%, except beside narrow peaks and in dips. Those at the Fermi level are averaged over about 0.1 eV, so beside a steep edge they take in its tail.", "The rest of the states lies in shells that aren't named, such as most elements' outer s, or in no orbital, as between the atoms. Most metals' empty p shells aren't projected on, so their neighbours' counts and shares take in part of that weight.", "These states are calculated without spin–orbit coupling, which would split In 5p."], "caution": "The crystal's structure or ground state is in some doubt; see the notes after the results.", "structure": {"cell": {"a": 7.872, "c": 6.149}, "sites": [["Mg", "2a", 0, 0, 0], ["In", "2b", 0, 0, 0.5], ["In", "8f", 0.25, 0.25, 0.25], ["Ga", "4c", 0, 0.5, 0]], "relaxed_in": "r²SCAN", "starting_structure": "a calculated one from the Alexandria database"}, "values": {"filled_shells": {"In 5s": {"electrons_per_atom": 1.3, "centre_eV": -4.86, "lower_mark_eV": -8.7, "upper_mark_eV": -1.1}, "In 5p": {"electrons_per_atom": 1.9, "centre_eV": -3.56, "lower_mark_eV": -7.9, "upper_mark_eV": -0.6}, "Ga 4s": {"electrons_per_atom": 1.4, "centre_eV": -4.96, "lower_mark_eV": -8.8, "upper_mark_eV": -1.2}, "Ga 4p": {"electrons_per_atom": 1.7, "centre_eV": -3.53, "lower_mark_eV": -7.9, "upper_mark_eV": -0.5}}, "states_at_the_fermi_level_per_eV_per_atom": 0.46, "mean_states_per_eV_per_atom_in_ranges_from_the_fermi_level": {"−1.5 to 0 eV": 0.41, "−0.3 to 0 eV": 0.43, "0 to 0.3 eV": 0.45, "0 to 1.5 eV": 0.45}, "shares_at_the_fermi_level_percent": {"In 5p": 49, "Ga 4p": 20, "In 5s": 17, "Ga 4s": 6, "the rest": 7}, "states_at_the_fermi_level_per_eV_per_atom_of_its_element": {"In 5s": 0.13, "In 5p": 0.36, "Ga 4s": 0.11, "Ga 4p": 0.37}}, "ground_state": {"method": "r²SCAN", "program": "our DFT code", "energy_above_hull_meV_per_atom": 114, "magnetic_order": "none"}, "notes_on_the_results": {"notes": ["Within 1.5 eV of the Fermi level the density of states, per eV and atom and averaged over about 0.1 eV, is highest (0.50) at the upper end of that range. Within 1.5 eV of the Fermi level it is lowest (0.37) at −1.35 eV.", "The remaining notes are on the crystal's structure and ground state.", "The crystal's relaxation moved far from the starting structure."]}, "run_times": {"this_property": ["Our DFT code, r²SCAN single point with density of states (8 atoms, 8×8×8 k-mesh, 14×14×14 k-mesh for the density of states): 19 s on 16 vCPUs (AMD EPYC)."]}}